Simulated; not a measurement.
{"formula": "Bi2InS4F", "space_group": "C2/m", "property": "relaxed structure and formation energy", "method": {"name": "r²SCAN", "program": "dft", "known_error": "On layered and molecular crystals in our tests, it missed measured formation enthalpies by 0.09 eV per atom on average, and without dispersion forces made volumes 4% too large. Its competing phases and elements may have used any of our builds. Put on one zero, their energies agreed within 0.13 meV per atom in nine of ten, but about one magnetic run in fifty ended in another state."}, "notes": ["A learned potential took the relaxation's first steps, and DFT finished it. No distortion of lower symmetry was looked for, except any that an order of spins or orbitals brings, so the crystal may be unstable against one.", "The values with spin–orbit coupling rest on a further run, with no atom moved. All the others leave it out. In our tests on four compounds of Pb, formation energies lay 0.12 eV per atom below measured enthalpies on average without the coupling, and 0.03 below with it.", "The hull is built from a list of measured and predicted phases of these elements, in the same method. Most of those were relaxed by a learned potential and then loosely by DFT, which in a few left the potential's cell as it was.", "Without spin–orbit coupling, which lowers free atoms of Tl, Pb, Bi and Po, the cohesive energy is too high.", "A label such as S1 counts that element's sites, in the structure's order.", "Our list of phases has no other structure of this formula, so none was compared.", "Without spin–orbit coupling, the gap in r²SCAN of a compound of Pb, Bi or Po can be far wider than the real one, as it is in PbTe and Bi₂Te₃.", "With spin–orbit coupling a gap in r²SCAN is usually too narrow, so it needn't be nearer the real one than the gap without."], "caution": "Some of these results are doubtful; see the notes after them.", "values": {"formation_energy_eV_per_atom": -0.836, "energy_above_hull_meV_per_atom": 65, "cohesive_energy_eV_per_atom": 3.29, "band_gap_eV": 2.01, "gap_is_direct": false, "least_direct_gap_eV": 2.13, "density_g_per_cm3": 6.03, "volume_Å3_per_atom": 23.4, "magnetic_order": "none", "formation_energy_with_spin_orbit_eV_per_atom": -0.755, "band_gap_with_spin_orbit_eV": 1.75, "least_direct_gap_with_spin_orbit_eV": 1.87, "dimensions_of_bonding": 2, "is_polar": false, "nearest_neighbours_Å": {"In–S": 2.54, "Bi–S": 2.67, "Bi–F": 2.76}, "neighbours": {"Bi": "5 S (2 at 2.67, 1 at 2.68 and 2 at 3.14 Å) and 2 F at 2.76 Å", "In": "6 S (2 at 2.54 and 4 at 2.67 Å) [InS₆ octahedron, angles 87 to 93°]", "S1": "1 In at 2.54 Å and 2 Bi at 2.67 Å", "S2": "2 In at 2.67 Å and 3 Bi (1 at 2.68 and 2 at 3.14 Å)", "F": "4 Bi at 2.76 Å"}, "shortest_distances_of_other_pairs_Å": {"Bi–Bi": 3.82, "In–In": 3.82, "Bi–In": 3.88}, "lowest_mixture_of_other_formulas": [{"formula": "BiInS3", "space_group": "Pnma", "share_of_atoms": 0.625, "formation_energy_eV_per_atom": -0.603, "structure_is_by_analogy": true}, {"formula": "Bi2S3", "space_group": "Pnma", "share_of_atoms": 0.208, "formation_energy_eV_per_atom": -0.427, "structure_is_from": "the Materials Project"}, {"formula": "BiF3", "space_group": "Pnma", "share_of_atoms": 0.167, "formation_energy_eV_per_atom": -2.612, "structure_is_from": "the Materials Project"}], "energy_above_that_mixture_meV_per_atom": 65}, "structure": {"cell": {"a": 12.732, "b": 3.824, "c": 9.488, "beta": 125.86}, "sites": [["Bi", "4i", 0.1731, 0, 0.7301], ["In", "2a", 0, 0, 0], ["S", "4i", 0.2016, 0, 0.3123], ["S", "4i", 0.3849, 0, 0.0607], ["F", "2d", 0, 0.5, 0.5]], "relaxed_in": "r²SCAN", "before_relaxation": {"source": "a calculated one from the Open Quantum Materials Database", "space_group": "C2/m", "cell": {"a": 12.145, "b": 3.88, "c": 8.436, "beta": 118.09}, "sites": [["Bi", "4i", 0.1821, 0, 0.7057], ["In", "2a", 0, 0, 0], ["S", "4i", 0.173, 0, 0.3234], ["S", "4i", 0.3727, 0, 0.0565], ["F", "2d", 0, 0.5, 0.5]]}}, "notes_on_the_results": {"notes": ["In a separate calculation of its elastic constants at 0 K, a strain lowered the structure's energy, so it came out mechanically unstable. These values are for it undistorted.", "The crystal's relaxation moved far from the starting structure.", "Through its 5 S and 2 F, Bi shares faces with 2 Bi, edges with 3 Bi and 3 In, and corners with 2 Bi and 2 In. Through its 6 S, In shares edges with 6 Bi and 2 In, and corners with 4 Bi.", "The strongest bonds, judged by their lengths, form layers, and the shortest contact between those is Bi–S at 3.14 Å.", "The formation energy is relative to rhombohedral Bi, tetragonal In, orthorhombic S₈ and F₂ molecules.", "No moments survive from a start with parallel spins.", "The band gap is indirect, from the zone-boundary point k = (0, 0, 0.5) to the zone-boundary point k = (1, 0, 0). The least direct gap lies at the zone-boundary point k = (1, 0, 0). Here k is in the reciprocal axes of the conventional cell."]}, "run_times": {"relaxation_and_ground_state": ["The learned potential PET-MAD, first guess at the structure, which DFT may not use (8 atoms): 10 s on 4 vCPUs (AMD EPYC).", "r²SCAN single point, 2 runs (8 atoms): 5 s (36 k-points) and 10 s (60 k-points, spin-polarised) on 4 vCPUs (AMD EPYC).", "r²SCAN relaxation, 2 runs (8 atoms): 16 s (48 k-points, 7 steps) and 22 s (60 k-points, 11 steps) on 4 vCPUs (AMD EPYC).", "r²SCAN relaxation (8 atoms, 200 k-points, 6 steps): 11 s on 16 vCPUs (AMD EPYC).", "r²SCAN single point with band energies, 3 runs (8 atoms, 48 k-points): from 10 s (bands at 35 k-points) to 16 s (bands at 115 k-points) on 4 vCPUs (AMD EPYC), summing to 36 s.", "r²SCAN+SOC single point with band energies, 2 runs (8 atoms, 36 k-points): 6 s (bands at 12 k-points) and 6 s (with a search for the band edges over many further k-points) on 16 vCPUs (AMD EPYC).", "Together these used 13 vCPU-minutes."]}}